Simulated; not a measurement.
{"formula": "FeSi64", "space_group": "P-43m", "property": "a calculation that gave no result", "of": {"calculation": "the dielectric response"}, "method": {"name": "the dielectric response, for the crystal as relaxed in r²SCAN", "program": "dft"}, "notes": ["Perturbation theory here doesn't take r²SCAN with spin. So this calculation moves atoms for the vibrations and the Born charges, and takes the electronic permittivity from HSE06, or failing that from PBEsol. It also repeats the whole in PBEsol, for comparison.", "The remaining notes are on the crystal's structure and ground state.", "r²SCAN puts the magnetic metals Cr, Fe and Co too low in energy beside many of their compounds, so one that has been made can seem unstable, most of all where that element is among its competing phases.", "In an intermetallic compound, boride, carbide or silicide of a transition metal, the gap in r²SCAN can be too wide as well as too narrow.", "r²SCAN can choose the wrong magnetic order, or give one to a crystal that really has none."], "structure": {"cell": {"a": 10.889}, "sites": [["Fe", "1a", 0, 0, 0], ["Si", "4e", 0.1267, 0.1267, 0.1267], ["Si", "4e", 0.2511, 0.2511, 0.2511], ["Si", "4e", 0.6249, 0.6249, 0.6249], ["Si", "4e", 0.7498, 0.7498, 0.7498], ["Si", "6f", 0.2505, 0, 0], ["Si", "6g", 0.25, 0.5, 0.5], ["Si", "12h", 0.2496, 0.5, 0], ["Si", "12i", 0.1252, 0.1252, 0.6255], ["Si", "12i", 0.3752, 0.3752, 0.1245]], "relaxed_in": "r²SCAN", "starting_structure": "a calculated one from the Open Quantum Materials Database"}, "ground_state": {"method": "r²SCAN", "program": "dft", "energy_above_hull_meV_per_atom": 37, "magnetic_order": "antiferromagnetic"}, "notes_on_the_results": {"notes": ["It was stopped before it finished."]}, "run_times": {"this_calculation": ["r²SCAN finite-difference Γ-point phonons with their ground state, unfinished (130 atoms, 16 k-points, spin-polarised): 13 h on 16 vCPUs (Intel Xeon)."]}}